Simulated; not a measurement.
{"formula": "TlMgIn2Br5", "space_group": "Cmc2_1", "property": "Bader charges", "method": {"name": "r²SCAN+rVV10, with Bader's analysis of the density", "program": "our DFT code", "known_error": "In our tests on over 100 crystals, our DFT code's and VASP's mean charges of an element differed by 0.01 e in the median, and by about 0.3 e at most, in perchlorates, where our DFT code's match a calculation with all the electrons."}, "notes": ["Sites are numbered by element in the order of the structure's list, and are given only where an element's atoms differ by 0.05 e or more.", "A Bader charge is not an oxidation state: in a salt it's usually smaller, and in an alloy it also counts how the atoms share the space.", "Our own script averages the atoms' charges, and gives any maximum of the density on a bond between two like atoms of a non-metal or metalloid to those atoms.", "The values leave out spin–orbit coupling.", "The remaining notes are on the crystal's structure and ground state.", "Without spin–orbit coupling, the gap in r²SCAN+rVV10 of a halide of Tl or Pb is typically about 10% too narrow.", "With spin–orbit coupling a gap in r²SCAN+rVV10 is usually too narrow, so it needn't be nearer the real one than the gap without."], "caution": "The crystal's structure or ground state is in some doubt; see the notes after the results.", "structure": {"cell": {"a": 3.931, "b": 19.591, "c": 15.526}, "sites": [["Tl", "4a", 0, 0.0827, 0], ["Mg", "4a", 0, 0.2208, 0.4401], ["In", "4a", 0, 0.3819, 0.1641], ["In", "4a", 0, 0.4682, 0.8509], ["Br", "4a", 0, -0.0234, 0.7079], ["Br", "4a", 0, 0.0979, 0.5119], ["Br", "4a", 0, 0.2414, 0.0529], ["Br", "4a", 0, 0.3185, 0.8306], ["Br", "4a", 0, 0.3432, 0.3742]], "relaxed_in": "r²SCAN+rVV10", "starting_structure": "a calculated one from the Alexandria database"}, "values": {"mean_charges_e": {"Tl": 0.63, "Mg": 1.71, "In": 0.71, "Br": -0.75}, "charges_of_unlike_sites_e": {"Br1": -0.67, "Br2": -0.77, "Br3": -0.8, "Br4": -0.78, "Br5": -0.74}, "mean_basin_volumes_Å3": {"Tl": 33.7, "Mg": 6.0, "In": 30.4, "Br": 37.5}}, "ground_state": {"method": "r²SCAN+rVV10", "program": "our DFT code", "energy_above_hull_meV_per_atom": 82, "magnetic_order": "none"}, "notes_on_the_results": {"notes": ["The basins leave out 4% of the cell, where the density is under 0.001 electrons per bohr³.", "The remaining notes are on the crystal's structure and ground state.", "The crystal's relaxation moved far from the starting structure."]}, "run_times": {"this_property": ["Our DFT code, r²SCAN+rVV10 single point with Bader charges (18 atoms, 80 k-points): 30 s on 16 vCPUs (Intel Xeon)."]}}